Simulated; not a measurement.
{"formula": "SrAl2C2", "space_group": "P-3m1", "property": "electric field gradients and quadrupole couplings", "method": {"name": "r²SCAN", "program": "dft", "known_error": "In our tests on 74 crystals, 83 quadrupole couplings of various elements lay typically 10% from the measured ones, and within 25% four times in five, though small ones can be far off."}, "notes": ["The gradients are for atoms at rest. Vzz is the tensor's principal value of largest size. A coupling is the size of eQVzz/h, for the isotope's tabulated quadrupole moment Q (Stone, IAEA, INDC(NDS)-0833, 2021)."], "structure": {"cell": {"a": 3.519, "c": 6.584}, "sites": [["Sr", "1a", 0, 0, 0], ["Al", "2d", "1/3", "2/3", 0.3732], ["C", "2d", "1/3", "2/3", 0.6987]], "relaxed_in": "r²SCAN", "starting_structure": "a guess, made by putting other elements into another crystal's structure, and relaxing or resizing it with learned potentials"}, "values": {"sites": {"Sr": {"Vzz_1e21_V_per_m2": -9.64, "asymmetry": 0.0, "isotope": "87Sr", "quadrupole_coupling_size_MHz": 71.1, "highest_NQR_line_MHz": 11.8}, "Al": {"Vzz_1e21_V_per_m2": 0.85, "asymmetry": 0.0, "Vzz_axis": "along c (towards a neighbouring C)", "isotope": "27Al", "quadrupole_coupling_size_MHz": 3.0, "highest_NQR_line_MHz": 0.899}, "C": {"Vzz_1e21_V_per_m2": 0.157, "asymmetry": 0.0}}}, "ground_state": {"method": "r²SCAN", "program": "dft", "energy_above_hull_meV_per_atom": 0, "magnetic_order": "none"}, "notes_on_the_results": {"notes": ["By Löwdin's projections, Al's p orbital along the axis of Vzz holds 0.55 electrons, and the two across it 0.53 each on average. These counts move charge from anions to cations, so they compare only between sites with like neighbours, and to about 0.03 electron. In our tests an imbalance of under 0.2 electron followed the gradient poorly.", "The remaining notes are on the crystal's structure and ground state.", "At its size, the gap in r²SCAN is typically 20 to 40% too narrow, by our tests, and can be under half the real one."]}, "run_times": {"this_property": ["r²SCAN single point with electric field gradients (5 atoms, 648 k-points): 4 s on 4 vCPUs (AMD EPYC).", "r²SCAN single point (5 atoms, 648 k-points): 5 s on 4 vCPUs (AMD EPYC).", "Together these used 36 vCPU-seconds."]}}